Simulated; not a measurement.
{"formula": "UNpGa", "space_group": "P-1", "property": "Mössbauer parameters", "of": {"nucleus": "237Np"}, "method": {"name": "r²SCAN", "program": "dft", "known_error": "In our tests its isomer shifts missed 6 measured ones by 6 mm/s on average, of a range of 92."}, "notes": ["The parameters are for atoms at rest. They are calculated with harder PAW data than usual. Velocities are for the γ ray of 59.54 keV. The coupling is eQVzz, for the ground level's tabulated quadrupole moment Q of +3886 mb (Stone, IAEA, INDC(NDS)-0833, 2021).", "The isomer shift is against NpAl₂, from the density at the nucleus by a straight line that is fitted to the measured shifts of 6 sites. So few sites, of which only one is in a metal, make the known error itself unsure. The one of Np(VI) was missed by 16 mm/s when it was left out of the fit. We haven't compared this nucleus's calculated couplings with measured ones.", "Spin–orbit coupling is left out, which can move the gradients at and beside U and Np. In our tests it moved some heavy elements' by next to nothing, and Bi's in Bi₂Se₃ by over half.", "The gradients are those of the magnetic state, whose order, uneven filling of the orbitals or slight distortion can give a site a gradient or an asymmetry that the structure's symmetry forbids.", "The remaining notes are on the crystal's structure and ground state.", "A partly filled 5f shell has several states in r²SCAN, and a calculation can end in one that is up to 0.1 eV per atom above the lowest, with another gap and another ranking of the magnetic orders. In our tests, r²SCAN's volumes for metals with moments on uranium, plutonium or americium ran from 6% too small to 15% too large. An order of the 5f electrons can distort a crystal far more here than it really does: in our tests it strained a cubic one by 3.5%.", "The ground state's moments on neptunium are the spins alone, without the orbital moments that spin–orbit coupling brings. The real moments on neptunium, and their order, may be quite different, and in many such metals they vanish.", "DFT can miss strong correlation in the 5f bands of uranium and neptunium, so the real states at the Fermi level may be quite different.", "r²SCAN can give a metal moments that are too large, or that the real one lacks, and can choose the wrong order."], "values": {"sites": {"Np": {"isomer_shift_mm_per_s": -12, "quadrupole_coupling_mm_per_s": null}}}, "structure": {"cell": {"a": 3.708, "b": 4.875, "c": 6.851, "alpha": 86.72, "beta": 74.41, "gamma": 88.99}, "sites": [["U", "2i", 0.1046, 0.2253, 0.2957], ["Np", "2i", 0.2676, 0.7529, 0.963], ["Ga", "2i", 0.4149, 0.2763, 0.6689]], "relaxed_in": "r²SCAN", "starting_structure": "a guess, made by putting other elements into another crystal's structure, and relaxing or resizing it with learned potentials"}, "ground_state": {"method": "r²SCAN", "program": "dft", "energy_above_hull_meV_per_atom": 89, "magnetic_order": "antiferromagnetic"}, "notes_on_the_results": {"notes": ["At Np the calculation gives a quadrupole coupling eQVzz of +33.47 mm/s, from Vzz = +17.1 at 44° to its shortest bond (to U) and η = 0.89, with Vzz in 10²¹ V/m².", "No quadrupole coupling is given as a value, since the f shell may be partly filled, and this calculation can't be relied on for which of its orbitals are filled.", "No hyperfine field is given, since at Np it usually comes mostly from the 5f electrons' orbital moment, which needs spin–orbit coupling.", "The remaining notes are on the crystal's structure and ground state.", "The crystal's relaxation began in space group Cmcm with 6 atoms in the primitive cell, and didn't keep that symmetry."]}, "run_times": {"this_property": ["r²SCAN single point with electric field gradients (12 atoms, 864 k-points, spin-polarised, 800 eV cutoff): 27 min on 32 vCPUs (AMD EPYC).", "r²SCAN single point with electric field gradients (12 atoms, 384 k-points, spin-polarised, 800 eV cutoff): 26 min on 16 vCPUs (Intel Xeon).", "Together these used 22 vCPU-hours."]}}